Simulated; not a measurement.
{"fragment": "SiH2Cl2", "formula": "SiH2Cl2", "covered_by": "Br*, 10 in the cell, or 6.5 a nm²", "face": "NbSi₂(10-12)", "about": "Part of a network of reactions for the thermal atomic layer deposition of NbSi2 on itself. The slab was cut from the crystal at rev-vdW-DF2's lattice (a = 4.810, c = 6.607 Å), and is 7.6 Å thick, with its lowest 52% of atoms held and Si outermost. In rev-vdW-DF2 it had the lowest surface energy, by only 1 to 3%, of 24 endings of 6 low-index faces that aren't polar, each in its smallest cell, at chemical potentials midway between those of the film's equilibria with its two neighbouring solids. In rev-vdW-DF2's tests of this slab with Cl, CO and an adatom, a finer k-mesh than the energies' moved an energy of adsorption by up to 0.006 eV (0.5%), a wider cell (where the site was the same) by 0.01 eV (1.0%), and more held layers by 0.03 eV (2.5%), where the percentages are of those energies' mean size.", "method": "Plane-wave PAW DFT in our DFT code. rev-vdW-DF2 made the structures and vibrations, from starts that learned potentials proposed, and r²SCAN+rVV10, optB88-vdW and RPBE are single points on those structures. optB88-vdW is close kin to rev-vdW-DF2, so their agreement shows little. RPBE has no dispersion, so it binds large fragments too weakly, to the slab and to each other. A star marks what is adsorbed. Energies are electronic, with no zero-point energy unless they say so. PET-MAD ran with D3 dispersion. The slab is Nb27Si60, with its lowest 45 atoms held, in a cell of 1.53 nm² by 25 Å, with a dipole correction. Its k-mesh is 2×2 shifted for structures and 3×3 shifted for energies, which are extrapolated from a Gaussian smearing of 0.2 eV. Each energy had a search for lower electronic states. rev-vdW-DF2's also tested for a magnet, and the other methods have spin only where it found one. In a bond or a structure the slab's atoms are marked (s) and the layer's (l), and z is from the slab's highest atom under the layer alone. Atoms count as bonded within 1.22 times the sum of their covalent radii plus 0.1 Å, and hollows of different stacking aren't told apart. Wavenumbers are with the slab held still, so by the reduced mass the stretch of a bond to one of its atoms is too low, by up to about half where that atom is much the lighter. The layer is held still too, so the stretch of a heavy atom's bond to one of its light atoms can be several times too low. The layer's copies are spectators, and whatever the equation names is added to them. Every structure has that same count, which stay whole on the slab but are arranged anew, and its energy is taken against the layer alone, as its own search arranged it, which needn't be the lowest way. What is added can squeeze the spectators into the rest of a small cell, which can cost more than on a wide face at this coverage. Only a metal atom that is added, bare or in a complex, may bond to spectators, and not if one of its ligands is their like. Any other bond to one counts as another species, and so as another step. Whether such a layer would form, or last at a process's temperature, isn't tested here.", "the_layer_alone_in_rev-vdW-DF2": {"copies_by_their_bonds": {"Br to 1 Nb and 1 Si": 6, "Br to 1 Si": 3, "Br to 1 Nb and 2 Si": 1}, "it_rebuilds_the_face": "It moves atoms of the slab by up to about 1.2 Å."}, "known_errors": ["Against 9 binding energies of H, O and small molecules on Ru, Rh and Ir, derived from measurements, the mean absolute error was 0.33 eV (29% of the mean size) in rev-vdW-DF2, 0.49 (43%) in r²SCAN+rVV10, 0.33 (29%) in optB88-vdW and 0.29 (25%) in RPBE. In rev-vdW-DF2, all of them were too strong. RPBE's error is mostly that of NH₃ and two alkanes, which it binds too weakly or not at all. In rev-vdW-DF2, 7 differences between them of over 0.2 eV (0.61 on average) were 25% off, and 100% had the right sign. So rev-vdW-DF2 missed our pass mark (0.2 eV and 25%, with differences under 50% off and 85% right in sign). Trends between faces are barely tested. No measured case had a halogen, a precursor or a large ligand, or was on Mo or a compound.", "That check is of clean faces. Among spectators only two values were checked, water's binding among O on Ru and CO's barrier to burning among O on Rh (with 0.44 of a layer, against the measured 0.5), and the mean absolute error was 0.18 eV (20% of the mean size) in rev-vdW-DF2, 0.33 (37%) in r²SCAN+rVV10, 0.18 (21%) in optB88-vdW and 0.27 (30%) in RPBE. These are too few for a pass.", "A lower arrangement may exist. A fragment that is no step's reactant has seldom had such a start.", "Of 161 random states and tops on covered faces, a search twice as long from another seed found one lower by over 0.1 eV for 29 (18%), by 1.12 eV at most, and only a higher one for 25. It found one for 1 of the 2 that had none.", "In 14 random cases with no spin in the narrower cells, VASP's r²SCAN+rVV10 gave the saddles' heights over their two ends within 0.008 eV of this program's on average (1.0% of their mean size), and 0.04 eV at worst."], "search": "The learned potential PET-MAD relaxed 112 starts, and then 144 changes to the lowest. The starts brought the free molecule down onto the layer or into a hole in it, or took its poses from the clean face, so a lower form may lie behind a barrier. Some were set aside, as it broke up (4 starts). Another learned potential relaxed the lowest again. DFT relaxed 5 of the proposed structures.", "reaction": "SiH2Cl2(g) → SiH2Cl2*", "its_energy_eV": {"covered": {"rev-vdW-DF2": -0.34, "r²SCAN+rVV10": -0.37, "optB88-vdW": -0.46, "RPBE": 0.24, "range": "0.70 eV, 199% of their mean size (0.12 eV without RPBE)", "signs": "differ, but only by RPBE's"}, "clean": {"rev-vdW-DF2": -0.94, "r²SCAN+rVV10": -0.94, "optB88-vdW": -0.79, "RPBE": -0.02}}, "rise_from_the_clean_face_eV": {"rev-vdW-DF2": 0.6, "r²SCAN+rVV10": 0.57, "optB88-vdW": 0.33, "RPBE": 0.26, "range": "0.34 eV, 77% of their mean size (0.27 eV without RPBE)", "signs": "agree"}, "in_rev-vdW-DF2": {"bonded": "it lies clear of the slab", "bonded_on_the_clean_face": "Si to 2 Nb and 1 Si; H to 1 Nb (×2)", "bonds_to_the_slab_Å": "none, and the nearest contact is 3.39 Å", "own_bonds_Å": {"Cl1–Si2": 2.06, "Si2–H3": 1.48, "Si2–H4": 1.48, "Si2–Cl5": 2.06}, "bader_charge_e": -0.02, "bader_charges_e": {"Cl1": -0.74, "Si2": 2.74, "H3": -0.64, "H4": -0.63, "Cl5": -0.75}, "work_function_eV": {"the_layer_alone": 4.99, "with_it": 5.08}, "wavenumbers_cm-1": "20 25 30 37 55 105 179 493 548 583 695 831 909 2202 2233", "to_the_nearest_spectators_Å": ["H3–Br(l) 3.04", "Si2–Br(l) 3.75", "Si2–Br(l) 3.79"], "structure_Å": "Cl1 0.00 0.00 4.16; Si2 -0.38 -1.98 3.78; H3 -0.64 -2.14 2.33; H4 -1.50 -2.44 4.64; Cl5 1.29 -3.11 4.22; Br(l) -1.52 -4.72 0.98; Br(l) 2.02 -1.19 1.02; Br(l) -3.63 -1.01 2.08"}, "notes": ["SiH2Cl2* is bound differently on the clean face (Si to 2 Nb and 1 Si; H to 1 Nb (×2)), so the two faces' values are of unlike states."], "doubts": ["Some of these results are doubtful; see the notes after them."], "notes_on_the_results": {"doubts": ["SiH2Cl2*, with the layer, moves an atom of the slab by about 1.21 Å, so it doesn't simply lie on the face as that was cut.", "In rev-vdW-DF2 1 of 5 starts of SiH2Cl2* didn't stay as they were. The lowest of those became SiHCl2* + H*, 0.89 eV above the given state, which may be short-lived.", "In rev-vdW-DF2 1 of 3 starts of SiH2Cl2* on the clean face didn't stay as they were. The lowest of those became SiHCl2* + H*, 0.22 eV above the given state, which may be short-lived."]}, "run_times": ["a search for a fragment's layers with the learned potential PET-MAD (109 atoms): 3,248 s on 16 vCPUs (AMD EPYC).", "anneals by molecular dynamics, and relaxations with a learned potential, and not DFT (97 atoms): 101 s on one shared H100.", "relaxations with a learned potential, and not DFT, 2 runs (97 to 102 atoms): 2 s each on one shared H100.", "rev-vdW-DF2 relaxation of a slab in our DFT code, 9 runs (97 to 102 atoms): 84 to 183 s each on 16 vCPUs (AMD EPYC).", "rev-vdW-DF2 single point on a slab in our DFT code, with a search for lower electronic states, 4 runs (97 to 102 atoms): 35 to 1,289 s each on 16 vCPUs (AMD EPYC, Intel Xeon).", "a search for a fragment's poses with the learned potential PET-MAD (92 atoms): 770 s on 16 vCPUs (AMD EPYC).", "a search for a fragment's poses among spectators with the learned potential PET-MAD (102 atoms): 1,276 s on 16 vCPUs (AMD EPYC).", "r²SCAN+rVV10 single point on a slab in our DFT code, with a search for lower electronic states, 3 runs (97 to 102 atoms): 182 to 241 s each on 16 vCPUs (AMD EPYC, Intel Xeon).", "optB88-vdW single point on a slab in our DFT code, with a search for lower electronic states, 3 runs (97 to 102 atoms): 50 to 98 s each on 16 vCPUs (AMD EPYC, Intel Xeon).", "RPBE single point on a slab in our DFT code, with a search for lower electronic states, 3 runs (97 to 102 atoms): 42 to 81 s each on 16 vCPUs (AMD EPYC, Intel Xeon).", "rev-vdW-DF2 force constants of an adsorbate by finite differences in our DFT code (102 atoms): 497 s on 16 vCPUs (AMD EPYC).", "rev-vdW-DF2 relaxation with a molecule's height held in our DFT code, with the learned potential PET-MAD choosing the steps, 2 runs (102 atoms): 87 to 90 s each on 16 vCPUs (AMD EPYC)."]}